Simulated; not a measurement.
{"formula": "Rb2Zr(IO3)6", "space_group": "R-3", "property": "infrared spectrum", "method": {"name": "r²SCAN, from the harmonic vibrations at Γ and the Born charges", "program": "dft", "known_error": "In our tests of r²SCAN on 200 measured infrared and Raman lines of 41 crystals, half of the frequencies were within 1.6% and nine in ten within 7%, soft ones worst, but no intensity was compared with a measurement."}, "notes": ["By symmetry, the optical modes are 13Ag + 13Eg, seen in Raman spectra alone; and 13Au + 13Eu, seen in infrared spectra alone.", "Only a few kinds of bond are examined in naming a mode's motion, so it may also stretch others.", "The lines are at their harmonic, transverse frequencies. Stability away from Γ wasn't calculated. Intensities are areas, averaged over directions and for a mole of the formula as it's written. A relative one has the largest as 100, and is null where symmetry forbids the line. Brackets give the direction of the field that is absorbed. Only the main shares of the kinetic energy are given.", "The values leave out spin–orbit coupling.", "The remaining notes are on the crystal's structure and ground state.", "The gap in r²SCAN is typically 20 to 30% too narrow, by our tests."], "structure": {"cell": {"a": 11.63, "c": 11.599}, "sites": [["Rb", "6c", 0, 0, 0.3335], ["Zr", "3a", 0, 0, 0], ["I", "18f", 0.0137, 0.3954, 0.7807], ["O", "18f", 0.0434, 0.5781, 0.3564], ["O", "18f", 0.0463, 0.1586, 0.1104], ["O", "18f", 0.0681, 0.5478, 0.122]], "relaxed_in": "r²SCAN", "starting_structure": "a measured one from the Crystallography Open Database"}, "values": {"infrared_active_lines": 26, "strongest_line_cm-1": 662, "its_intensity_km_per_mol": 9051, "total_intensity_km_per_mol": 21181, "highest_polar_longitudinal_frequency_cm-1": 833, "lines": [{"frequency_cm-1": 52, "symmetry": "Ag", "relative_intensity": null, "raman_active": true, "kinetic_energy": "I 65%, O 34%", "motion": "shifts IO₃ groups"}, {"frequency_cm-1": 57, "symmetry": "Au (∥ c)", "relative_intensity": 2, "raman_active": false, "kinetic_energy": "Rb 46%, O 38%"}, {"frequency_cm-1": 61, "symmetry": "Eg", "relative_intensity": null, "raman_active": true, "kinetic_energy": "Rb 61%, I 26%"}, {"frequency_cm-1": 68, "symmetry": "Eu (⊥ c)", "relative_intensity": 3, "raman_active": false, "kinetic_energy": "Rb 41%, I 37%, O 18%"}, {"frequency_cm-1": 79, "symmetry": "Eg", "relative_intensity": null, "raman_active": true, "kinetic_energy": "I 47%, O 35%, Rb 18%", "motion": "shifts IO₃ groups"}, {"frequency_cm-1": 83, "symmetry": "Ag", "relative_intensity": null, "raman_active": true, "kinetic_energy": "Rb 75%, I 20%"}, {"frequency_cm-1": 86, "symmetry": "Au (∥ c)", "relative_intensity": 1, "raman_active": false, "kinetic_energy": "I 40%, Rb 30%, O 22%"}, {"frequency_cm-1": 91, "symmetry": "Ag", "relative_intensity": null, "raman_active": true, "kinetic_energy": "I 69%, Rb 18%", "motion": "shifts IO₃ groups"}, {"frequency_cm-1": 95, "symmetry": "Au (∥ c)", "relative_intensity": 0, "raman_active": false, "kinetic_energy": "I 59%, O 39%", "motion": "shifts IO₃ groups"}, {"frequency_cm-1": 96, "symmetry": "Eu (⊥ c)", "relative_intensity": 3, "raman_active": false, "kinetic_energy": "I 36%, Rb 33%, O 22%"}, {"frequency_cm-1": 100, "symmetry": "Eg", "relative_intensity": null, "raman_active": true, "kinetic_energy": "I 61%, O 23%, Rb 16%", "motion": "shifts IO₃ groups"}, {"frequency_cm-1": 102, "symmetry": "Eu (⊥ c)", "relative_intensity": 0, "raman_active": false, "kinetic_energy": "I 64%, O 25%", "motion": "shifts IO₃ groups"}, {"frequency_cm-1": 114, "symmetry": "Eg", "relative_intensity": null, "raman_active": true, "kinetic_energy": "I 61%, O 37%", "motion": "shifts IO₃ groups"}, {"frequency_cm-1": 115, "symmetry": "Au (∥ c)", "relative_intensity": 0, "raman_active": false, "kinetic_energy": "O 52%, I 40%", "motion": "turns IO₃ groups"}, {"frequency_cm-1": 126, "symmetry": "Ag", "relative_intensity": null, "raman_active": true, "kinetic_energy": "I 61%, O 34%", "motion": "shifts IO₃ groups"}, {"frequency_cm-1": 133, "symmetry": "Au (∥ c)", "relative_intensity": 1, "raman_active": false, "kinetic_energy": "O 56%, Zr 28%", "motion": "turns IO₃ groups"}, {"frequency_cm-1": 137, "symmetry": "Ag", "relative_intensity": null, "raman_active": true, "kinetic_energy": "O 97%", "motion": "turns IO₃ groups"}, {"frequency_cm-1": 155, "symmetry": "Eu (⊥ c)", "relative_intensity": 8, "raman_active": false, "kinetic_energy": "O 75%", "motion": "turns IO₃ groups"}, {"frequency_cm-1": 166, "symmetry": "Eg", "relative_intensity": null, "raman_active": true, "kinetic_energy": "O 74%, I 23%", "motion": "turns IO₃ groups"}, {"frequency_cm-1": 173, "symmetry": "Eu (⊥ c)", "relative_intensity": 0, "raman_active": false, "kinetic_energy": "O 74%, Zr 15%", "motion": "turns IO₃ groups"}, {"frequency_cm-1": 178, "symmetry": "Ag", "relative_intensity": null, "raman_active": true, "kinetic_energy": "O 84%, I 16%", "motion": "turns IO₃ groups"}, {"frequency_cm-1": 188, "symmetry": "Au (∥ c)", "relative_intensity": 0, "raman_active": false, "kinetic_energy": "O 74%, I 21%", "motion": "turns IO₃ groups"}, {"frequency_cm-1": 204, "symmetry": "Eg", "relative_intensity": null, "raman_active": true, "kinetic_energy": "O 92%", "motion": "turns IO₃ groups"}, {"frequency_cm-1": 212, "symmetry": "Eu (⊥ c)", "relative_intensity": 3, "raman_active": false, "kinetic_energy": "O 85%", "motion": "turns IO₃ groups"}, {"frequency_cm-1": 239, "symmetry": "Ag", "relative_intensity": null, "raman_active": true, "kinetic_energy": "O 91%", "motion": "turns IO₃ groups"}, {"frequency_cm-1": 251, "symmetry": "Eg", "relative_intensity": null, "raman_active": true, "kinetic_energy": "O 84%, I 16%", "motion": "turns IO₃ groups"}, {"frequency_cm-1": 267, "symmetry": "Au (∥ c)", "relative_intensity": 0, "raman_active": false, "kinetic_energy": "O 74%, Zr 21%"}, {"frequency_cm-1": 280, "symmetry": "Eu (⊥ c)", "relative_intensity": 16, "raman_active": false, "kinetic_energy": "O 62%, Zr 29%"}, {"frequency_cm-1": 310, "symmetry": "Au (∥ c)", "relative_intensity": 2, "raman_active": false, "kinetic_energy": "O 89%", "motion": "bends IO₃ groups"}, {"frequency_cm-1": 313, "symmetry": "Eg", "relative_intensity": null, "raman_active": true, "kinetic_energy": "O 91%", "motion": "bends IO₃ groups"}, {"frequency_cm-1": 320, "symmetry": "Eu (⊥ c)", "relative_intensity": 6, "raman_active": false, "kinetic_energy": "O 88%", "motion": "bends IO₃ groups"}, {"frequency_cm-1": 339, "symmetry": "Ag", "relative_intensity": null, "raman_active": true, "kinetic_energy": "O 93%", "motion": "bends IO₃ groups"}, {"frequency_cm-1": 352, "symmetry": "Ag", "relative_intensity": null, "raman_active": true, "kinetic_energy": "O 81%, I 19%", "motion": "bends IO₃ groups"}, {"frequency_cm-1": 358, "symmetry": "Eg", "relative_intensity": null, "raman_active": true, "kinetic_energy": "O 91%", "motion": "bends IO₃ groups"}, {"frequency_cm-1": 358, "symmetry": "Eu (⊥ c)", "relative_intensity": 12, "raman_active": false, "kinetic_energy": "O 83%", "motion": "bends IO₃ groups"}, {"frequency_cm-1": 379, "symmetry": "Au (∥ c)", "relative_intensity": 7, "raman_active": false, "kinetic_energy": "O 84%", "motion": "bends IO₃ groups"}, {"frequency_cm-1": 400, "symmetry": "Eu (⊥ c)", "relative_intensity": 5, "raman_active": false, "kinetic_energy": "O 76%", "motion": "bends IO₃ groups"}, {"frequency_cm-1": 403, "symmetry": "Eg", "relative_intensity": null, "raman_active": true, "kinetic_energy": "O 89%", "motion": "bends IO₃ groups"}, {"frequency_cm-1": 413, "symmetry": "Ag", "relative_intensity": null, "raman_active": true, "kinetic_energy": "O 95%", "motion": "bends IO₃ groups"}, {"frequency_cm-1": 419, "symmetry": "Au (∥ c)", "relative_intensity": 4, "raman_active": false, "kinetic_energy": "O 76%", "motion": "bends IO₃ groups"}, {"frequency_cm-1": 662, "symmetry": "Eu (⊥ c)", "relative_intensity": 100, "raman_active": false, "kinetic_energy": "O 91%", "motion": "stretches I–O antisymmetrically"}, {"frequency_cm-1": 680, "symmetry": "Eg", "relative_intensity": null, "raman_active": true, "kinetic_energy": "O 93%", "motion": "stretches I–O antisymmetrically"}, {"frequency_cm-1": 682, "symmetry": "Au (∥ c)", "relative_intensity": 5, "raman_active": false, "kinetic_energy": "O 93%", "motion": "stretches I–O antisymmetrically"}, {"frequency_cm-1": 736, "symmetry": "Ag", "relative_intensity": null, "raman_active": true, "kinetic_energy": "O 90%", "motion": "stretches I–O antisymmetrically"}, {"frequency_cm-1": 736, "symmetry": "Au (∥ c)", "relative_intensity": 46, "raman_active": false, "kinetic_energy": "O 89%", "motion": "stretches I–O antisymmetrically"}, {"frequency_cm-1": 759, "symmetry": "Eu (⊥ c)", "relative_intensity": 6, "raman_active": false, "kinetic_energy": "O 86%", "motion": "stretches I–O antisymmetrically"}, {"frequency_cm-1": 764, "symmetry": "Eg", "relative_intensity": null, "raman_active": true, "kinetic_energy": "O 88%", "motion": "stretches I–O"}, {"frequency_cm-1": 767, "symmetry": "Ag", "relative_intensity": null, "raman_active": true, "kinetic_energy": "O 89%", "motion": "stretches I–O"}, {"frequency_cm-1": 797, "symmetry": "Eu (⊥ c)", "relative_intensity": 3, "raman_active": false, "kinetic_energy": "O 92%", "motion": "stretches I–O"}, {"frequency_cm-1": 810, "symmetry": "Au (∥ c)", "relative_intensity": 0, "raman_active": false, "kinetic_energy": "O 92%", "motion": "stretches I–O"}, {"frequency_cm-1": 826, "symmetry": "Eg", "relative_intensity": null, "raman_active": true, "kinetic_energy": "O 90%", "motion": "stretches I–O"}, {"frequency_cm-1": 861, "symmetry": "Ag", "relative_intensity": null, "raman_active": true, "kinetic_energy": "O 95%", "motion": "stretches I–O"}]}, "ground_state": {"method": "r²SCAN", "program": "dft", "energy_above_hull_meV_per_atom": 0, "magnetic_order": "none"}, "notes_on_the_results": {"notes": ["The Born charges, as means over directions and each element's atoms, are 1.33 for Rb, 6.42 for Zr, 4.16 for I and −1.89 for O. A line's dipole needn't follow from the mean Born charges, since their principal values run from 2.79 to 5.32 for I and from −4.61 to −0.90 for O."]}, "run_times": {"this_property": ["r²SCAN DFPT Γ-point phonons, permittivity and Born charges with their ground state (27 atoms, 3×3×3 k-mesh, further k-points of its own for the field's response): 65 s on 16 vCPUs (AMD EPYC)."]}}